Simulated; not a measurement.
{"series": "The residual resistivity of silicides with C on sites of Si, about 6 for each 100 of all the crystal's sites", "what_changes": "the host", "about": "These values are gathered from the members' own records, and the series may have further members that aren't given here. A pair of members is compared in the methods that have both. The methods disagree on it if two put it in opposite orders, each by more than any stated margin, and it's otherwise too close to tell if one is within that margin. Signs are counted likewise. A percentage is null where the mean size is within the margin. Agreement between methods doesn't show that they're right.", "quantities": [{"quantity": "the residual resistivity, in µΩ·cm", "methods_and_checks": ["The Kubo–Greenwood formula on plane-wave DFT in VASP, with our own extrapolation from an added scattering rate η to none, in three random supercells of about 200 sites, with their atoms at rest after relaxations by a learned potential and then PBEsol. The cells' scatter leaves a value unsure by several per cent or more, in all the methods alike, so close members' order is unsure. We didn't calculate whether a crystal would hold so much disorder. We compared about 680 of our results with about 3 defects for each 100 sites, in PBEsol, with the dilute limit by another method and program, which they needn't match exactly. In hosts with ample carriers, about 530 defects with no spin gave a median of 0.99 times that limit, with four fifths between 0.78 and 1.22 times, and all between 0.3 and 2.5. Another 70 weak scatterers, whose limit is under 5 µΩ·cm, gave 0.8 to 2.3 times, and 34 that were run with spin 0.2 to 1.9. In semimetals and other hosts with few carriers, 46 gave 0.1 to 3.3 times. That leaves out the cases that we call unresolved and ten whose guests lay in another place, and no larger amount was compared. The functionals share these errors, so their spread is no bound on them. This method narrowly passed its lab check on crystals. r²SCAN (or PBEsol, for three with moments) was off by a factor of 1.32 on average, where our limit for passing is 1.35, against the measured residual resistivities of 21 crystals with 2 to 26% of vacancies or solutes. It gave 0.6 to 1.3 times the measured value, but 3.5 times for one nitride whose perfect crystal is unstable. It put in the right order all ten pairs that differ only in amount, and whose measured values differ by over 20%. None had interstitials or exchanged atoms, and none was of NiAl, TiN, Ru, Mo, Rh or Ir."], "members": [{"member": "CoSi (B20), with 6.2 for each 100 of all its sites, which is 12% of its Si sites", "note": "This method couldn't resolve the resistivity, so none is given. The perfect crystal should give zero, but on average over the functionals it gives over half as much as these cells, as the fit can take low transitions between a crystal's own bands for scattering."}, {"member": "CoSi2 (fluorite), with 5.8 for each 100 of all its sites, which is 9% of its Si sites", "note": "In the relaxation up to 20 of a cell's atoms on sites moved by over 0.6 Å, so many of its defects may have changed their form, and the name says only how they began. A relaxation stopped early, with forces of up to 0.15 eV/Å and pressures of up to 0.4 GPa.", "r²SCAN": 194.0, "PBEsol": 182.0, "LDA": 180.0}, {"member": "NiSi (MnP type), with 6.2 for each 100 of all its sites, which is 12% of its Si sites", "note": "In r²SCAN, PBEsol and LDA the cells differ so much that the value is over 15% unsure.", "r²SCAN": 57.0, "PBEsol": 56.7, "LDA": 55.9}, {"member": "NiSi2 (fluorite), with 5.8 for each 100 of all its sites, which is 9% of its Si sites", "note": "In r²SCAN, PBEsol and LDA the cells differ so much that the value is over 15% unsure. In the relaxation up to 17 of a cell's atoms on sites moved by over 0.6 Å, so many of its defects may have changed their form, and the name says only how they began.", "r²SCAN": 98.3, "PBEsol": 91.5, "LDA": 89.9}, {"member": "TiSi2 (C54), with 6.2 for each 100 of all its sites, which is 9% of its Si sites", "r²SCAN": 60.5, "PBEsol": 58.9, "LDA": 59.2}, {"member": "WSi2 (C11b), with 5.8 for each 100 of all its sites, which is 9% of its Si sites", "note": "In r²SCAN, PBEsol and LDA the cells differ so much that the value is over 15% unsure. In r²SCAN, PBEsol and LDA a higher range of η moves the value by over 20%. In r²SCAN the cells have so few levels near the Fermi level that the extrapolation is doubtful. The perfect crystal has few or slow carriers, which so few k-points sample poorly, so with few or weak defects the value may be off severalfold. In the relaxation up to 10 of a cell's atoms on sites moved by over 0.6 Å, so many of its defects may have changed their form, and the name says only how they began. Up to 2 of a cell's light atoms ended within 1.6 Å of another, and so are bonded to each other.", "r²SCAN": 75.9, "PBEsol": 77.8, "LDA": 77.0}, {"member": "ZrSi2 (C49), with 5.9 for each 100 of all its sites, which is 9% of its Si sites", "note": "In r²SCAN and LDA the cells differ so much that the value is over 15% unsure.", "r²SCAN": 100.0, "PBEsol": 98.1, "LDA": 98.4}], "agreement": {"margin": 2.0, "all methods": {"on_each_member's_sign": {"agree": 6, "disagree": 0}, "on_each_pair's_order": {"agree": 14, "disagree": 0, "too_close_to_tell": 1}}, "PBEsol against r²SCAN": {"on_each_member's_sign": {"agree": 6, "disagree": 0}, "on_each_pair's_order": {"agree": 14, "disagree": 0, "too_close_to_tell": 1}, "mean_difference": -3.45, "mean_absolute_difference_as_percent_of_the_mean_size": 4.2, "mean_absolute_difference_in_changes_between_members_as_percent_of_their_mean_size": 10.8}, "LDA against r²SCAN": {"on_each_member's_sign": {"agree": 6, "disagree": 0}, "on_each_pair's_order": {"agree": 14, "disagree": 0, "too_close_to_tell": 1}, "mean_difference": -4.22, "mean_absolute_difference_as_percent_of_the_mean_size": 4.7, "mean_absolute_difference_in_changes_between_members_as_percent_of_their_mean_size": 11.8}}}]}